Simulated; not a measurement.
{"formula": "BaAu5Ge2", "space_group": "Immm", "property": "relaxed structure and formation energy", "method": {"name": "r²SCAN", "program": "dft", "known_error": "On alloys and other crystals with few anions or none in our tests, it missed measured formation enthalpies by 0.05 eV per atom and volumes by 1.5% on average. Its competing phases and elements may have used any of our builds. Put on one zero, their energies agreed within 0.13 meV per atom in nine of ten, but about one magnetic run in fifty ended in another state."}, "notes": ["A learned potential took the relaxation's first steps, and DFT finished it. No distortion of lower symmetry was looked for, except any that an order of spins or orbitals brings, so the crystal may be unstable against one.", "The values with spin–orbit coupling rest on a further run, with no atom moved. All the others leave it out.", "The hull is built from a list of measured and predicted phases of these elements, in the same method. Most of those were relaxed by a learned potential and then loosely by DFT, which in a few left the potential's cell as it was.", "In our tests the cohesive energies of 22 transition metals missed by 0.4 eV per atom on average, and a compound carries its elements' errors in proportion.", "The states at the Fermi level are averaged over about 0.1 eV.", "A label such as Au1 counts that element's sites, in the structure's order.", "The formation energy is relative to bcc Ba, fcc Au and diamond Ge."], "structure": {"cell": {"a": 4.631, "b": 7.235, "c": 10.234}, "sites": [["Ba", "2a", 0, 0, 0], ["Au", "2d", 0.5, 0, 0.5], ["Au", "8l", 0, 0.1918, 0.357], ["Ge", "4j", 0.5, 0, 0.2543]], "relaxed_in": "r²SCAN", "before_relaxation": {"source": "a calculated one from the Alexandria database", "space_group": "Immm", "cell": {"a": 4.667, "b": 7.339, "c": 10.353}, "sites": [["Ba", "2a", 0, 0, 0], ["Au", "2d", 0.5, 0, 0.5], ["Au", "8l", 0, 0.192, 0.3572], ["Ge", "4j", 0.5, 0, 0.255]]}}, "values": {"formation_energy_eV_per_atom": -0.338, "energy_above_hull_meV_per_atom": 48, "cohesive_energy_eV_per_atom": 3.7, "band_gap_eV": 0.0, "states_at_fermi_level_per_eV_per_atom": 0.3, "unenhanced_sommerfeld_coefficient_mJ_per_K2_per_mol_of_atoms": 0.71, "density_g_per_cm3": 12.27, "volume_Å3_per_atom": 21.43, "magnetic_order": "none", "formation_energy_with_spin_orbit_eV_per_atom": -0.338, "band_gap_with_spin_orbit_eV": 0.0, "states_at_fermi_level_with_spin_orbit_per_eV_per_atom": 0.3, "dimensions_of_bonding": 3, "is_polar": false, "nearest_neighbours_Å": {"Au–Ge": 2.5, "Ba–Ge": 3.48}, "neighbours": {"Ba": "4 Ge at 3.48 Å and 14 Au (8 at 3.53, 2 at 3.62 and 4 at 3.91 Å)", "Au1": "2 Ge at 2.51 Å (180° apart), 8 Au at 3.07 Å and 2 Ba at 3.62 Å", "Au2": "3 Ge (1 at 2.50 and 2 at 2.90 Å), 6 Au at 2.78 to 3.30 Å and 3 Ba (2 at 3.53 and 1 at 3.91 Å)", "Ge": "7 Au (2 at 2.50, 1 at 2.51 and 4 at 2.90 Å) and 2 Ba at 3.48 Å"}, "lowest_mixture_of_other_formulas": [{"formula": "Ba2Au17", "space_group": "R-3m", "share_of_atoms": 0.432, "formation_energy_eV_per_atom": -0.313, "structure_is_from": "Alexandria"}, {"formula": "BaAu3Ge", "space_group": "P4/nmm", "share_of_atoms": 0.398, "formation_energy_eV_per_atom": -0.582, "structure_is_by_analogy": true}, {"formula": "Ge", "share_of_atoms": 0.171}], "energy_above_that_mixture_meV_per_atom": 29}, "notes_on_the_results": {"notes": ["The crystal lies 48 meV per atom above another structure of this formula, one from the Materials Project in space group Pnma. That structure has a formation energy of −0.386 eV per atom and 21.8 Å³ per atom, and is listed with 32 atoms in its primitive cell. On its own mesh of k-points, that structure's gap is zero in r²SCAN. The Materials Project or the COD lists a sample in that space group.", "No lower state came from starting with parallel spins."]}, "run_times": {"relaxation_and_ground_state": ["The learned potential PET-MAD, first guess at the structure, which DFT may not use (8 atoms): 12 s on 4 vCPUs (AMD EPYC).", "r²SCAN single point, 5 runs (8 atoms): from 11 s (45 k-points, spin-polarised) to 29 s (576 k-points) on 4 vCPUs (Intel Xeon), summing to 89 s.", "r²SCAN relaxation (8 atoms, 256 k-points, 6 steps): 8 s on 16 vCPUs (AMD EPYC).", "r²SCAN single point with band energies (8 atoms, 288 k-points, bands at 228 k-points): 24 s on 16 vCPUs (Intel Xeon).", "r²SCAN single point with density of states (8 atoms, 135 k-points, 1,080-point k-mesh for the density of states): 10 s on 16 vCPUs (AMD EPYC).", "r²SCAN+SOC single point with density of states (8 atoms, 135 k-points, 1,080-point k-mesh for the density of states): 36 s on 16 vCPUs (Intel Xeon).", "Together these used 28 vCPU-minutes."]}}